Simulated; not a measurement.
{"fragment": "CH2CH", "formula": "C2H3", "covered_by": "CH*, 8 in the cell, or 7.8 a nm²", "face": "Ir(111)", "about": "Part of a network of reactions for the thermal atomic layer deposition of Ir on itself. The slab was cut from the crystal at rev-vdW-DF2's lattice (a = 3.859 Å), and is 11.1 Å thick, with its lowest 67% of atoms held. In rev-vdW-DF2's tests of this slab with Cl, CO and an adatom, a finer k-mesh than the energies' moved an energy of adsorption by up to 0.02 eV (1.0%), a wider cell (where the site was the same) by 0.05 eV (2.3%), and more held layers by 0.06 eV (2.9%), where the percentages are of those energies' mean size.", "method": "Plane-wave PAW DFT in our DFT code. rev-vdW-DF2 made the structures and vibrations, from starts that learned potentials proposed, and r²SCAN+rVV10, optB88-vdW and RPBE are single points on those structures. optB88-vdW is close kin to rev-vdW-DF2, so their agreement shows little. RPBE has no dispersion, so it binds large fragments too weakly, to the slab and to each other. A star marks what is adsorbed. Energies are electronic, with no zero-point energy unless they say so. PET-MAD ran with D3 dispersion. The slab is Ir96, with its lowest 64 atoms held, in a cell of 1.03 nm² by 27.5 Å, with a dipole correction. Its k-mesh is 2×2 shifted for structures and 3×3 shifted for energies, which are extrapolated from a Gaussian smearing of 0.2 eV. Each energy had a search for lower electronic states. rev-vdW-DF2's also tested for a magnet, and the other methods have spin only where it found one. In a bond or a structure the slab's atoms are marked (s) and the layer's (l), and z is from the slab's highest atom under the layer alone. Atoms count as bonded within 1.22 times the sum of their covalent radii plus 0.1 Å, and hollows of different stacking aren't told apart. Wavenumbers are with the slab held still, so by the reduced mass the stretch of a bond to one of its atoms is too low, by up to about half where that atom is much the lighter. The layer is held still too, so the stretch of a heavy atom's bond to one of its light atoms can be several times too low. The layer's copies are spectators, and whatever the equation names is added to them. Every structure has that same count, which stay whole on the slab but are arranged anew, and its energy is taken against the layer alone, as its own search arranged it, which needn't be the lowest way. What is added can squeeze the spectators into the rest of a small cell, which can cost more than on a wide face at this coverage. Only a metal atom that is added, bare or in a complex, may bond to spectators, and not if one of its ligands is their like. Any other bond to one counts as another species, and so as another step. Whether such a layer would form, or last at a process's temperature, isn't tested here.", "the_layer_alone_in_rev-vdW-DF2": {"copies_by_their_bonds": {"C to 3 Ir": 8}}, "known_errors": ["Against 9 binding energies of H, O and small molecules on Ru, Rh and Ir, derived from measurements, the mean absolute error was 0.33 eV (29% of the mean size) in rev-vdW-DF2, 0.49 (43%) in r²SCAN+rVV10, 0.33 (29%) in optB88-vdW and 0.29 (25%) in RPBE. In rev-vdW-DF2, all of them were too strong. RPBE's error is mostly that of NH₃ and two alkanes, which it binds too weakly or not at all. In rev-vdW-DF2, 7 differences between them of over 0.2 eV (0.61 on average) were 25% off, and 100% had the right sign. So rev-vdW-DF2 missed our pass mark (0.2 eV and 25%, with differences under 50% off and 85% right in sign). Trends between faces are barely tested. No measured case had a halogen, a precursor or a large ligand, or was on Mo or a compound.", "That check is of clean faces. Among spectators only two values were checked, water's binding among O on Ru and CO's barrier to burning among O on Rh (with 0.44 of a layer, against the measured 0.5), and the mean absolute error was 0.18 eV (20% of the mean size) in rev-vdW-DF2, 0.33 (37%) in r²SCAN+rVV10, 0.18 (21%) in optB88-vdW and 0.27 (30%) in RPBE. These are too few for a pass.", "A lower arrangement may exist. A fragment that is no step's reactant has seldom had such a start.", "Of 161 random states and tops on covered faces, a search twice as long from another seed found one lower by over 0.1 eV for 29 (18%), by 1.12 eV at most, and only a higher one for 25. It found one for 1 of the 2 that had none.", "In 14 random cases with no spin in the narrower cells, VASP's r²SCAN+rVV10 gave the saddles' heights over their two ends within 0.008 eV of this program's on average (1.0% of their mean size), and 0.04 eV at worst."], "search": "The learned potential PET-MAD relaxed 56 starts, and then 64 changes to the lowest. Some were set aside, as a spectator broke up (8 starts); two spectators came within bonding distance (1 start). Another learned potential relaxed the lowest again. DFT relaxed 5 of the proposed structures.", "reaction": "2 CH4(g) → CH2CH* + 2.5 H2(g)", "its_energy_eV": {"covered": {"rev-vdW-DF2": 1.71, "r²SCAN+rVV10": 1.82, "optB88-vdW": 1.78, "RPBE": 2.71, "range": "1.00 eV, 50% of their mean size (0.11 eV without RPBE)", "signs": "agree"}, "clean": {"rev-vdW-DF2": 1.3, "r²SCAN+rVV10": 1.39, "optB88-vdW": 1.36, "RPBE": 2.14}}, "rise_from_the_clean_face_eV": {"rev-vdW-DF2": 0.42, "r²SCAN+rVV10": 0.43, "optB88-vdW": 0.43, "RPBE": 0.57, "range": "0.15 eV, 32% of their mean size (0.01 eV without RPBE)", "signs": "agree"}, "in_rev-vdW-DF2": {"bonded": "C to 2 Ir; C to 1 Ir", "bonded_on_the_clean_face": "C to 2 Ir; C to 1 Ir", "bonds_to_the_slab_Å": {"C1–Ir(s)": [2.08, 2.1], "C3–Ir(s)": [2.13]}, "own_bonds_Å": {"C1–H2": 1.1, "C1–C3": 1.48, "C3–H4": 1.1, "C3–H5": 1.1}, "bader_charge_e": -0.25, "bader_charges_e": {"C1": -0.2, "H2": 0.03, "C3": -0.1, "H4": 0.01, "H5": 0.01}, "work_function_eV": {"the_layer_alone": 4.19, "with_it": 4.03}, "wavenumbers_cm-1": "253 282 429 505 617 711 787 942 1013 1053 1122 1386 2927 2946 2980", "to_the_nearest_spectators_Å": ["H4–C(l) 2.83", "C1–C(l) 2.84", "H5–C(l) 2.85"], "structure_Å": "C1 0.00 0.00 1.56; H2 -0.01 -0.75 2.36; C3 0.05 1.45 1.86; H4 -0.85 1.86 2.36; H5 0.96 1.77 2.38; Ir(s) -1.32 -0.32 -0.04; Ir(s) 1.31 -0.35 -0.02; Ir(s) 0.04 2.00 -0.20; C(l) -2.74 3.63 1.21; C(l) -2.76 0.52 1.14; C(l) 2.71 3.70 1.23"}, "doubts": ["Some of these results are doubtful; see the notes after them."], "notes_on_the_results": {"doubts": ["In rev-vdW-DF2 1 of 4 starts of CH2CH* on the clean face didn't stay as they were. The lowest of those became CH2C* + H*, 0.38 eV below the given state, which may be short-lived."]}, "run_times": ["a search for a fragment's layers with the learned potential PET-MAD (136 atoms): 1,180 s on 16 vCPUs (AMD EPYC).", "anneals by molecular dynamics, and relaxations with a learned potential, and not DFT (112 atoms): 98 s on one shared H100.", "relaxations with a learned potential, and not DFT, 2 runs (112 to 117 atoms): 1 s each on one shared H100.", "rev-vdW-DF2 relaxation of a slab in our DFT code, 10 runs (112 to 117 atoms): 75 to 199 s each on 16 vCPUs (AMD EPYC, Intel Xeon).", "rev-vdW-DF2 single point on a slab in our DFT code, with a search for lower electronic states, 3 runs (112 to 117 atoms): 88 to 615 s each on 16 vCPUs (AMD EPYC, Intel Xeon).", "a search for a fragment's poses with the learned potential PET-MAD (101 atoms): 114 s on 16 vCPUs (AMD EPYC).", "a search for a fragment's poses among spectators with the learned potential PET-MAD (117 atoms): 768 s on 16 vCPUs (Intel Xeon).", "r²SCAN+rVV10 single point on a slab in our DFT code, with a search for lower electronic states, 2 runs (112 to 117 atoms): 234 to 282 s each on 16 vCPUs (AMD EPYC).", "optB88-vdW single point on a slab in our DFT code, with a search for lower electronic states, 2 runs (112 to 117 atoms): 81 to 85 s each on 16 vCPUs (AMD EPYC).", "RPBE single point on a slab in our DFT code, with a search for lower electronic states, 2 runs (112 to 117 atoms): 56 to 81 s each on 16 vCPUs (AMD EPYC).", "rev-vdW-DF2 force constants of an adsorbate by finite differences in our DFT code (117 atoms): 2,791 s on 16 vCPUs (Intel Xeon)."]}